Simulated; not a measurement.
{"formula": "WB2", "space_group": "P6_3/mmc", "property": "the elastic constants, and the bulk, shear and Young's moduli, in a hybrid", "method": {"name": "small strains in a hybrid, starting from the crystal as relaxed in HSEsol", "program": "dft", "run_in": "HSEsol", "as_run": ["The DFT code strained the relaxed crystal in HSEsol. Its stresses are corrected for a coarse k-mesh by runs of r²SCAN. r²SCAN has next to no gap there, so that correction is rough."], "in_general": "The crystal is strained slightly along each independent direction, in the hybrid that relaxed it and its own magnetic order. Each cell's atoms are relaxed on a coarse k-mesh, and r²SCAN's change of stress on a fine one corrects for that, except in a magnetic or correlated insulator, or where a strain nearly closes r²SCAN's gap. The moduli are Hill's means at 0 K. The DFT code relaxes the crystal and each strained cell's atoms, and gives the stresses. Our own scripts combine them and fit the constants.", "caveats": ["Those differ slightly, which adds to the error of any difference between the runs, and can by itself fail a check.", "This compound was long called W₂B₅, but is now known to be W₂B₄."]}, "caution": "Some of these results are doubtful; see the notes after them.", "values": {"bulk_modulus_in_GPa": 358, "shear_modulus_in_GPa": 259, "Young's_modulus_in_GPa": 626}, "structure": {"cell": {"a": 2.995, "c": 13.821}, "sites": [["W", "4f", "1/3", "2/3", 0.6362], ["B", "2b", 0, 0, 0.25], ["B", "2c", "1/3", "2/3", 0.25], ["B", "4f", "1/3", "2/3", 0.0239]], "relaxed_in": "HSEsol", "starting_structure": "a calculated one from the Materials Project"}, "notes_on_the_results": {"notes": ["The DFT code strained the relaxed crystal in HSEsol. Its stresses are corrected for a coarse k-mesh by runs of r²SCAN. r²SCAN has next to no gap there, so that correction is rough.", "Elastic constants in GPa (atoms relaxed under strains of about 2%, x along a and y in the plane of a and b): C₁₁ = 662, C₁₂ = 157, C₁₃ = 202, C₃₃ = 797, C₄₄ = 262.", "A polycrystal, by Hill's mean: bulk modulus 358 GPa, shear modulus 259 GPa, Young's modulus 626 GPa, Poisson's ratio 0.21.", "With 300 k-points on the coarse mesh in place of 162, the bulk and shear moduli are 358 and 257 GPa, and single strains' stiffnesses move by up to 2%.", "Held at the hybrid's lattice and not its own, and with its atoms relaxed, r²SCAN gives a bulk modulus of 366 GPa and a shear modulus of 255 GPa."], "on_the_method": {"caveats": ["With 300 k-points on the coarse mesh in place of 162, the bulk and shear moduli are 358 and 257 GPa, and single strains' stiffnesses move by up to 2%."]}}, "run_times": {"this_calculation": ["r²SCAN relaxation in a fixed cell for the elastic constants, 5 runs (12 atoms, 1,805 k-points): from 14 s (4 steps) to 64 s (5 steps) on 16 vCPUs, summing to 2.7 min.", "HSEsol relaxation in a fixed cell for the elastic constants, 4 runs (12 atoms, 162 k-points, 5 steps): 55 s to 3.5 min each on 16 vCPUs, summing to 7.3 min.", "r²SCAN single point for the elastic constants, 8 runs (12 atoms): from 4 s (162 k-points) to 7 s (300 k-points) on 4 vCPUs (AMD EPYC), summing to 40 s.", "r²SCAN single point for the elastic constants, 2 runs (12 atoms, 1,805 k-points): 7 to 8 s each on 4 vCPUs (AMD EPYC).", "r²SCAN single point for the elastic constants, 2 runs (12 atoms, 1,805 k-points): 8 to 20 s each on 16 vCPUs.", "HSEsol single point for the elastic constants, 4 runs (12 atoms, 300 k-points): 34 to 90 s each on 16 vCPUs, summing to 4.0 min.", "Together these used 3.9 vCPU-hours."]}}